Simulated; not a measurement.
{"formula": "V15Cr", "space_group": "Cmmm", "property": "Bader charges", "method": {"name": "r²SCAN, with Bader's analysis of the density", "program": "our DFT code", "known_error": "In our tests on over 100 crystals, our DFT code's and VASP's mean charges of an element differed by 0.01 e in the median, and by about 0.3 e at most, in perchlorates, where our DFT code's match a calculation with all the electrons."}, "notes": ["Sites are numbered by element in the order of the structure's list, and are given only where an element's atoms differ by 0.05 e or more.", "A Bader charge is not an oxidation state: in a salt it's usually smaller, and in an alloy it also counts how the atoms share the space.", "Our own script averages the atoms' charges, and gives any maximum of the density on a bond between two like atoms of a non-metal or metalloid to those atoms.", "Electrons between the atoms, as in an electride, count as an atom's unless the density has a maximum there.", "The remaining notes are on the crystal's structure and ground state.", "r²SCAN puts the magnetic metals Cr, Fe and Co too low in energy beside many of their compounds, so one that has been made can seem unstable, most of all where that element is among its competing phases.", "r²SCAN can give a metal moments that are too large, or that the real one lacks, and can choose the wrong order."], "values": {"mean_charges_e": {"V": 0.05, "Cr": -0.7}, "charges_of_unlike_sites_e": {"V1": 0.02, "V2": 0.0, "V3": 0.03, "V4": -0.03, "V5": 0.16, "V6": 0.03, "V7": 0.07}, "mean_basin_volumes_Å3": {"V": 13.1, "Cr": 14.7}}, "structure": {"cell": {"a": 5.965, "b": 8.457, "c": 8.401}, "sites": [["V", "2a", 0, 0, 0], ["V", "2b", 0.5, 0, 0], ["V", "2c", 0.5, 0, 0.5], ["V", "4e", 0.25, 0.25, 0], ["V", "4f", 0.25, 0.25, 0.5], ["V", "8n", 0, 0.2519, 0.2494], ["V", "8o", 0.2449, 0, 0.2595], ["Cr", "2d", 0, 0, 0.5]], "relaxed_in": "r²SCAN", "starting_structure": "a guess, made by putting other elements into another crystal's structure, and relaxing or resizing it with learned potentials"}, "ground_state": {"method": "r²SCAN", "program": "our DFT code", "energy_above_hull_meV_per_atom": 5, "magnetic_order": "antiferromagnetic"}, "run_times": {"this_property": ["Our DFT code, r²SCAN single point with Bader charges (32 atoms, 540 k-points, spin-polarised): 12 min on 16 vCPUs (AMD EPYC)."]}}